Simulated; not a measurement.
{"formula": "CdBeTe2", "space_group": "Cm", "property": "Bader charges", "method": {"name": "r²SCAN+rVV10, with Bader's analysis of the density", "program": "our DFT code", "known_error": "In our tests on over 100 crystals, our DFT code's and VASP's mean charges of an element differed by 0.01 e in the median, and by about 0.3 e at most, in perchlorates, where our DFT code's match a calculation with all the electrons."}, "notes": ["Sites are numbered by element in the order of the structure's list, and are given only where an element's atoms differ by 0.05 e or more.", "A Bader charge is not an oxidation state: in a salt it's usually smaller, and in an alloy it also counts how the atoms share the space.", "Our own script averages the atoms' charges, and gives any maximum of the density on a bond between two like atoms of a non-metal or metalloid to those atoms.", "The values leave out spin–orbit coupling.", "The remaining notes are on the crystal's structure and ground state.", "The gap in r²SCAN+rVV10 is typically 20 to 30% too narrow, by our tests.", "With spin–orbit coupling a gap in r²SCAN+rVV10 is usually too narrow, so it needn't be nearer the real one than the gap without."], "values": {"mean_charges_e": {"Cd": 0.58, "Be": 1.55, "Te": -1.07}, "charges_of_unlike_sites_e": {"Te1": -1.05, "Te2": -0.85, "Te3": -1.08, "Te4": -1.28}, "mean_basin_volumes_Å3": {"Cd": 23.5, "Be": 3.2, "Te": 42.4}}, "structure": {"cell": {"a": 14.109, "b": 4.234, "c": 7.558, "beta": 98.94}, "sites": [["Cd", "2a", 0, 0, 0], ["Cd", "2a", 0.2404, 0, 0.7276], ["Be", "2a", 0.4896, 0, 0.4739], ["Be", "2a", 0.7484, 0, 0.2456], ["Te", "2a", 0.2011, 0, 0.0803], ["Te", "2a", 0.4409, 0, 0.7684], ["Te", "2a", 0.665, 0, 0.5077], ["Te", "2a", 0.9244, 0, 0.3226]], "relaxed_in": "r²SCAN+rVV10", "starting_structure": "a calculated one from the Alexandria database"}, "ground_state": {"method": "r²SCAN+rVV10", "program": "our DFT code", "energy_above_hull_meV_per_atom": 38, "magnetic_order": "none"}, "notes_on_the_results": {"notes": ["The remaining notes are on the crystal's structure and ground state.", "Another structure of this formula, one built by analogy in space group I-42d, lies 20 meV per atom below the crystal."]}, "run_times": {"this_property": ["Our DFT code, r²SCAN+rVV10 single point with Bader charges (8 atoms, 200 k-points): 50 s on 4 vCPUs (AMD EPYC)."]}}